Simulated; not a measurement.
{"property": "migration barrier, by several methods", "host": "AlN", "host_structure": "wurtzite", "defect": "interstitial Pt", "charge": 0, "unpaired_electrons": 0, "definition": "The highest point of the lowest path that was found on which the guest can travel without end in at least one direction, counted from the defect's lowest form (a form is a relaxed local minimum), at a fixed charge and spin. As for diffusion in equilibrium, the path needn't pass through that form, though a guest that starts there has to get out of it first. The guest may take a host atom's site while that atom stays beside it (within 3.3 Å for the lowest form, unless the path has a lower one, and about 4.7 Å on the way, or 0.3 Å more in the larger cell). It leaves out the energy to form the defect, and any trapping at others. That path is r²SCAN's, for travel within the (0 0 1) plane. A rough first look in r²SCAN tried the charges +2, +1 and 0. This one was taken as the lowest of those over part of the gap. It needn't be the stable one at a given Fermi level.", "in_every_method": "The structures are r²SCAN's, in fixed supercells on the host's r²SCAN lattice, and the other methods' values are at those. A method shares the doubts of those that it builds on. There is no zero-point, thermal or spin–orbit term, and the two functionals have no added dispersion term. The values are for supercells with no spin polarisation, and a state with opposite moments on two parts of the defect can be lower.", "check_against_measurements": "Only the two functionals were set against measurements of anything like this defect. The search can miss a lower form or path, which no later method would mend, and a measured barrier can include trapping or be along a harder direction.", "methods": [{"method": "r²SCAN", "program": "dft", "how": "Plane-wave PAW DFT, on the host's r²SCAN lattice, with the supercell fixed and all atoms free. Forms were relaxed from many starts and joined by climbing-image elastic bands, in r²SCAN at 420 eV, in 96 sites with one mean-value k-point. The search then went on from its low forms and hops in 300 sites with the Γ point. In all it took 97 relaxations and 84 bands in r²SCAN. r²SCAN's barrier is from single points on the deciding structures, at 520 eV with one mean-value k-point. Those runs were made earlier, and aren't among the times below.", "known_error": "It missed 10 loosely measured barriers of interstitials, most in nitrides, by 0.43 eV on average (at worst 1.15 too low).", "barrier_eV": 1.27}, {"method": "HSE06", "program": "dft", "how": "r²SCAN's value, plus the change from r²SCAN to HSE06 in self-consistent single points, in 96 sites at 520 eV with one mean-value k-point.", "known_error": "With its own structures it did about as well as r²SCAN on those.", "doubts": ["Some of these results are doubtful; see the notes after them."], "barrier_eV": 1.27, "notes_on_the_results": {"doubts": ["r²SCAN's value in the smaller cell, where this and the later corrections are taken, differs from the larger cell's by 0.23 eV."]}}, {"method": "RPA+ on r²SCAN's orbitals", "program": "dft", "how": "r²SCAN's value, plus the change from r²SCAN to exact exchange with random-phase correlation and a local short-range correction, evaluated once on r²SCAN's orbitals. That is for the whole cell of 96 sites at 500 eV, without the cores' correlation, at the one k-point (½, ½, 0).", "known_error": "It wasn't checked on this sort of defect, and was no nearer than r²SCAN to other guests' measured barriers. Another k-point moved its change by up to 0.24 eV in a test with a small gap, and by 0.03 or less in four others.", "barrier_eV": 1.36, "each_run_with_its_scf": ["7.5 minutes on 32 vCPUs, with 16 GiB", "8.9 minutes on 32 vCPUs, with 16 GiB"]}, {"method": "RPA+ on HSE06's orbitals", "program": "dft", "how": "HSE06's value, plus the change from HSE06 to exact exchange with random-phase correlation and a local short-range correction, evaluated once on HSE06's orbitals. That is for the whole cell of 96 sites at 500 eV, without the cores' correlation, at the one k-point (½, ½, 0).", "known_error": "It wasn't checked on this sort of defect, and was no nearer than r²SCAN to other guests' measured barriers. Other k-points moved its change by up to 0.05 eV in five hops in Si and Ge.", "barrier_eV": 1.38, "each_run_with_its_scf": ["9.6 minutes on 32 vCPUs, with 24 GiB", "10.9 minutes on 32 vCPUs, with 24 GiB"]}, {"method": "CCSD(T) embedded in RPA+", "program": "dft", "how": "The value in RPA+ on HSE06's orbitals, plus the change when coupled cluster with singles, doubles and perturbative triples replaces it for 66 electrons on and around 1 Pt, 6 N and 5 Al, in the same cell and at the same k-point. It keeps about 8 to 11 virtual natural orbitals for each occupied one, with an MP2 correction for more. The rest of the crystal stays in RPA+.", "known_error": "It wasn't checked on this sort of defect, and was no nearer than r²SCAN to other guests' measured barriers. A larger region or more virtual orbitals moved it by up to 0.03 eV in five simple closed-shell hops.", "barrier_eV": 1.35, "each_run_with_its_scf_and_rpa": ["66.3 minutes on 32 vCPUs, with 42 GiB", "39.1 minutes on 32 vCPUs, with 42 GiB"]}], "warnings_in_those_runs": {"correlation_precision": "With these settings, the correlated method runs partly below double precision."}, "structures": {"about": "r²SCAN's places in the smaller cell, in Å, of the atoms near the change, at the minimum and then at the saddle, where like atoms are paired by nearness. The saddle needn't lie beside the minimum, so the arrows needn't show a single hop, and an atom's periodic image may be nearer to the guest than the place that is shown. A star marks CCSD(T)'s region.", "unit_cell_ang": [[3.107, 0.0, 0.0], [-1.553, 2.69, 0.0], [0.0, 0.0, 4.978]], "supercell_ang": [[0.0, 0.0, 9.957], [0.0, 10.762, 0.0], [-9.32, 5.381, 0.0]], "atoms": ["Pt* 0.00 0.00 0.00 → 0.41 -0.75 -0.06", "N* 1.30 -2.14 1.08 → 1.22 -2.03 1.66", "Al* 1.29 -2.04 -0.89 → 1.33 -2.08 -1.73", "N* 1.28 -3.84 -1.48 → 1.30 -3.91 -1.61", "Al* 1.29 -3.92 1.60 → 1.26 -3.87 1.66", "Al* 2.83 -1.17 1.58 → 2.83 -1.13 1.67", "N* 2.84 -1.15 -1.49 → 2.95 -1.13 -1.67", "Al* -0.31 -1.36 1.83 → -0.45 -1.25 2.03", "N* -0.26 -1.20 -1.70 → -0.39 -1.22 -1.92", "N* -0.28 0.70 1.83 → -0.29 0.58 1.66", "Al* -0.33 0.86 -2.00 → -0.27 0.70 -1.73", "N* 1.34 -2.07 -4.00 → 1.37 -2.09 -3.94", "Al 1.34 -2.10 4.09 → 1.36 -2.09 3.93", "Al 1.29 -3.84 -3.38 → 1.30 -3.95 -3.53", "Al 2.86 -1.16 -3.38 → 2.97 -1.11 -3.55", "Al -1.80 -2.02 -0.89 → -1.78 -2.02 -0.88", "Al 1.35 1.57 1.71 → 1.30 1.53 1.67", "N 1.28 -3.88 3.49 → 1.29 -3.93 3.58", "N 2.84 -1.16 3.48 → 2.93 -1.11 3.58", "N 1.36 1.66 -1.75 → 1.35 1.63 -1.67", "Al -0.26 -1.22 -3.60 → -0.31 -1.17 -3.84", "N -0.28 -1.26 3.69 → -0.34 -1.19 3.91", "Al 2.76 0.66 -0.92 → 2.78 0.61 -0.93", "N -1.85 -2.13 1.05 → -1.89 -2.08 1.10", "Al -1.89 1.57 1.70 → -1.86 1.54 1.66", "N 2.84 0.65 1.01 → 2.84 0.64 1.00", "N 2.84 -4.77 0.98 → 2.80 -4.73 0.98", "N -0.27 -4.77 0.99 → -0.27 -4.75 0.99", "N 4.38 -2.06 0.98 → 4.35 -2.04 0.98", "Al 4.39 -2.04 -0.91 → 4.39 -2.04 -0.93", "Al 2.84 -4.73 -0.90 → 2.84 -4.73 -0.91", "Al -0.28 -4.73 -0.90 → -0.25 -4.72 -0.91", "N -1.97 1.66 -1.76 → -1.88 1.59 -1.61"]}, "run_times": ["r²SCAN single point, in the DFT code, 2 runs (97 atoms): 8 s each on 16 vCPUs (AMD EPYC).", "HSE06 single point, in the DFT code, 2 runs (97 atoms): 28 to 34 s each on 16 vCPUs (AMD EPYC).", "RPA+ single point on r²SCAN's orbitals, in the DFT code, 2 runs (97 atoms): 448 to 537 s each on 32 vCPUs (AMD EPYC).", "RPA+ single point on HSE06's orbitals, in the DFT code, 2 runs (97 atoms): 579 to 654 s each on 32 vCPUs (AMD EPYC).", "CCSD(T) within RPA+ single point on HSE06's orbitals, in the DFT code, 2 runs (97 atoms): 2,346 to 3,980 s each on 32 vCPUs (AMD EPYC, Intel Xeon)."]}